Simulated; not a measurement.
{"property": "segregation of a dopant, solute or vacancy to a planar fault", "host": "Zr", "host_structure": "hcp", "fault": "I2 stacking fault on (0 0 0 1)", "guest": "Re on a site of Zr", "series": ["Guests on sites of Zr at the I2 stacking fault on (0 0 0 1) in hcp Zr"], "definition": "A segregation energy is that of the cell with the guest at a site, less that with it at the reference, 11.6 Å from the fault's middle. A negative one means that the fault binds the guest.", "method": "r²SCAN, with plane waves and PAW, in a fixed periodic cell of 120 sites, in which the faults lie 26 Å apart and the guest 11.2 Å from its images. The learned potential PET-MAD, which knows no charge, relaxed 12 starts, with the guest or its neighbours pushed off each site. r²SCAN relaxed every atom, from each ideal site, keeping each start's symmetry. The plane waves faded out smoothly about a cutoff of 420 eV, with Gaussian smearing of 0.2 eV, and energies are taken to zero width. It was relaxed on 3×3×1 k-points, and its energy is on 6×6×2. The DFT code's search for lower electronic states ran on each final structure, on the coarser mesh, and included magnetic ones. PBEsol and RPBE repeated the main sites as single points on r²SCAN's structures, at 330 and 330 eV. The structures were scaled by 0.986 for PBEsol and 1.007 for RPBE, which brings the pure host to that functional's own volume. There is no spin–orbit coupling, and no vibration or temperature. Neighbours are listed out to 3.89 Å, or to 1.22 times the nearest one's distance if that is more. As the guest left the centre of a far site, it was also pushed that way at each site where it had stayed at the centre, and the opposite way to its move at every site, and relaxed again.", "known_errors": "No segregation energy has been checked directly. The changes that they imply in an intrinsic fault's energy missed their check against four measured alloys of Cu and Ag, with 5 to 10% of solute: all fell, as measured, but the median error was 75% (8 mJ/m²), and the three of Cu fell too far. Wider or longer cells, or denser k-meshes, moved the energies of ten substitutional solutes in nonmagnetic elemental metals by 0.005 eV (5%) on average, and at most by 0.02. Larger cells weren't tried in compounds. A search with three times the starts and no symmetry changed one of 13 cases drawn at random, none of them an interstitial, by over 0.01 eV. That was Ni in TiN, by 0.06, which can leave its site in several directions. A metal's expansion is an estimate, corrected by the finer mesh's stress and a guessed stiffness, and can differ by 0.05 Å from its relaxed structure's.", "doubts": ["Some of these results are doubtful; see the notes after them."], "segregation_energy_on_the_site_nearest_the_fault's_middle_eV": {"r2SCAN": -0.022, "PBEsol": -0.042, "RPBE": 0.024}, "agreement": "The methods disagree on the sign. They span 0.066, or 225% of their mean size.", "lowest_site_near_the_fault": {"height_ang": -3.88, "segregation_energy_eV": {"r2SCAN": -0.373, "PBEsol": -0.436, "RPBE": -0.312}}, "sites": [{"height_ang": -1.29, "segregation_energy_eV": {"r2SCAN": -0.022, "PBEsol": -0.042, "RPBE": 0.024}, "r2SCAN": {"without_the_guest": {"stacking": "cubic", "neighbours_ang": "6 Zr at 3.195, 6 Zr at 3.245"}, "neighbours_ang": "2 Zr at 2.903, 2 Zr at 2.941, 2 Zr at 3.022, 2 Zr at 3.115, 1 Zr at 3.148, 2 Zr at 3.382, 1 Zr at 3.555", "move_off_the_site_ang": 0.11, "segregation_on_the_coarser_mesh_eV": -0.092}}, {"height_ang": -3.88, "segregation_energy_eV": {"r2SCAN": -0.373, "PBEsol": -0.436, "RPBE": -0.312}, "r2SCAN": {"without_the_guest": {"stacking": "hexagonal", "neighbours_ang": "6 Zr at 3.195, 6 Zr at 3.245"}, "neighbours_ang": "2 Zr at 2.837, 4 Zr at 2.868, 2 Zr at 3.152, 2 Zr at 3.450, 1 Zr at 3.617, 1 Zr at 3.676", "move_off_the_site_ang": 0.58, "segregation_on_the_coarser_mesh_eV": -0.432}}, {"height_ang": -9.04, "segregation_energy_eV": {"r2SCAN": 0.012}, "r2SCAN": {"without_the_guest": {"stacking": "hexagonal", "neighbours_ang": "6 Zr at 3.185, 6 Zr at 3.245"}, "neighbours_ang": "2 Zr at 2.815, 2 Zr at 2.853, 1 Zr at 2.902, 2 Zr at 3.144, 2 Zr at 3.252, 1 Zr at 3.341, 2 Zr at 3.806", "move_off_the_site_ang": 0.57, "segregation_on_the_coarser_mesh_eV": 0.003}}, {"height_ang": -11.62, "role": "the reference", "stands_at_eV": 0.0, "r2SCAN": {"without_the_guest": {"stacking": "hexagonal", "neighbours_ang": "6 Zr at 3.187, 6 Zr at 3.245"}, "neighbours_ang": "2 Zr at 2.791, 2 Zr at 2.832, 1 Zr at 2.934, 2 Zr at 3.174, 2 Zr at 3.250, 1 Zr at 3.460, 2 Zr at 3.822", "move_off_the_site_ang": 0.61}}], "change_in_the_fault's_energy_for_each_percent_of_those_sites_mJ_per_m2": {"about": "It's an estimate for dilute guests spread at random, with no segregation. One part sums the energies on the 4 atomic planes of Zr nearest the fault, and is uncertain by about 0.8, from the reference alone. The other is from the clean fault's energies in the DFT code under biaxial strains of ±2%, as each per cent changes the lattice by −0.139%, taken as alike along all axes.", "r2SCAN": -15.0, "its_parts": {"from_the_sites": -13.9, "from_the_lattice": -1.1}}, "relaxation_volume_at_the_reference_from_the_cell's_pressure_r2SCAN_ang3": -9.8, "clean_fault_r2SCAN": {"energy_mJ_per_m2": 286, "expansion_along_the_normal_ang": 0.04, "volume_for_each_site_ang3": 23.54}, "perfect_crystal_r2SCAN": {"space_group": "P6_3/mmc (194)", "unstrained_cell_to_which_the_indices_refer": {"a_ang": 3.245, "b_ang": 3.245, "c_ang": 5.155, "alpha": 90.0, "beta": 90.0, "gamma": 120.0}, "bulk_modulus_at_fixed_shape_and_sites_GPa": 95}, "structures_r2SCAN": {"about": "The atoms are those nearest the guest, in Å from it, with z along the fault's normal.", "cell_ang": [[9.734, -5.62, 0.0], [0.0, 11.24, 0.0], [-1.622, -0.937, 25.819]], "at_a_height_of_-1.29_ang": ["Re 0.000 0.000 0.000", "Zr 0.221 -1.639 2.386", "Zr -1.309 1.010 2.386", "Zr 1.479 -0.928 -2.367", "Zr -0.064 1.745 -2.367", "Zr 1.468 2.635 0.190", "Zr 3.016 -0.046 0.190", "Zr -1.546 -2.704 0.001", "Zr -3.115 0.013 0.001", "Zr -1.603 -0.925 -2.546", "Zr 1.698 -2.924 0.056", "Zr -1.683 2.932 0.056", "Zr 1.840 1.062 2.850", "Zr 3.236 1.868 -2.446", "Zr -3.113 -1.797 2.659", "Zr -0.022 -3.827 -2.539", "Zr -3.325 1.894 -2.539", "Zr 3.435 -1.831 2.707", "Zr 0.132 3.890 2.707", "Zr -0.004 -0.002 -5.057", "Zr -1.435 -0.829 5.138", "Zr -1.470 -4.527 2.606", "Zr -4.656 0.991 2.606", "Zr 4.782 -0.953 -2.428", "Zr 1.566 4.618 -2.428", "Zr 3.239 -3.766 -2.493", "Zr -1.642 4.688 -2.493", "Zr 4.836 2.792 0.119", "Zr 0.008 -5.599 0.099", "Zr -4.845 2.807 0.099"], "at_the_reference": ["Re 0.000 0.000 0.000", "Zr 1.156 2.523 -0.296", "Zr 2.763 -0.261 -0.296", "Zr 1.161 -1.193 2.291", "Zr -0.453 1.602 2.291", "Zr -1.895 -1.094 1.955", "Zr 0.994 -3.001 -0.275", "Zr -2.102 2.362 -0.275", "Zr 1.111 -1.196 -2.810", "Zr -0.480 1.560 -2.810", "Zr -1.958 -1.130 -2.619", "Zr -2.089 -3.186 -0.308", "Zr -3.803 -0.216 -0.308", "Zr 2.768 1.598 2.238", "Zr 2.797 1.615 -2.885", "Zr -0.473 -4.068 2.306", "Zr -3.760 1.624 2.306", "Zr -0.495 -0.286 4.825", "Zr -0.455 -4.051 -2.889", "Zr -3.736 1.632 -2.889", "Zr 4.404 -1.192 2.301", "Zr 1.169 4.410 2.301", "Zr 4.422 2.553 -0.302", "Zr -0.455 5.311 -0.292", "Zr 4.372 -3.050 -0.292", "Zr 2.769 -4.004 2.242", "Zr -2.083 4.400 2.242", "Zr -0.490 -0.283 -5.357", "Zr 4.388 -1.193 -2.888", "Zr 1.161 4.397 -2.888"]}, "notes_on_the_results": {"doubts": ["The lowest form found isn't the same at every site, so a lower one may have been missed at some.", "The guest lies 0.61 Å off its site at the reference, and not every direction was tried at each site. ", "The guest made whole atomic planes slide, by up to 0.23 Å, which a lone guest couldn't do, so its energy there may be too low."]}, "run_times": ["r²SCAN relaxation of the perfect crystal, in the DFT code (2 atoms): 15 s on 8 vCPUs (AMD EPYC).", "r²SCAN relaxation of a fault, with single points of it and of the perfect crystal, in the DFT code (10 atoms): 122 s on 16 vCPUs (AMD EPYC).", "a search of a guest's sites and forms on the learned potential PET-MAD (120 atoms): 31 s on 16 vCPUs (AMD EPYC).", "r²SCAN runs of the wide cell without a guest, in the DFT code, 2 runs (120 atoms): 245 to 317 s each on 16 vCPUs (AMD EPYC 9755, Intel Xeon).", "r²SCAN relaxation and single point of a guest at one site, in the DFT code, 8 runs (120 atoms): 1,290 to 2,274 s each on 16 vCPUs (AMD EPYC, AMD EPYC 9755, Intel Xeon 6975P-C).", "PBEsol search for the perfect crystal's volume, in the DFT code (2 atoms): 27 s on 8 vCPUs (Intel Xeon).", "PBEsol single points on r²SCAN's structures, in the DFT code, 3 runs (120 atoms): 552 to 799 s each on 16 vCPUs (AMD EPYC, Intel Xeon 6975P-C, Intel Xeon Platinum 8488C).", "RPBE search for the perfect crystal's volume, in the DFT code (2 atoms): 25 s on 8 vCPUs (Intel Xeon).", "RPBE single points on r²SCAN's structures, in the DFT code, 3 runs (120 atoms): 632 to 1,207 s each on 16 vCPUs (Intel Xeon, Intel Xeon 6975P-C)."]}